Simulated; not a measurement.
{"formula": "LaNiB3O7", "space_group": "Cmme", "property": "surface energy and band edges", "of": {"face": "(1 1 0)", "terminations": ["O, with LaNi at 0.48 Å beneath it as cut", "BO, with O at 0.57 Å beneath it as cut"]}, "method": {"name": "r²SCAN+U (U = 2.4 eV on Ni) on a slab", "program": "dft"}, "notes": ["The slab's two sides differ, so its energy and stress are their means, and any pair of numbers is in the order of the terminations.", "With a U, the d or f electrons at a face may have several states, and no other was sought.", "The slab is bare and stoichiometric. A learned potential (PET-OMat) chose its cut.", "The remaining notes are on the crystal's structure and ground state.", "In our tests on oxides of divalent Mn or Ni, the gap in r²SCAN with a U was mostly too narrow, by up to 1.8 eV.", "r²SCAN+U can choose the wrong magnetic order, or give one to a crystal that really has none."], "caution": "Some of these results are doubtful; see the notes after them.", "structure": {"cell": {"a": 8.032, "b": 11.842, "c": 4.605}, "sites": [["La", "4e", 0.25, 0.25, 0], ["Ni", "4c", 0, 0, 0], ["B", "4b", 0.25, 0, 0.5], ["B", "8m", 0, 0.135, 0.4598], ["O", "4g", 0, 0.25, 0.3258], ["O", "8m", 0, 0.1398, 0.7636], ["O", "16o", 0.1475, 0.0758, 0.3177]], "relaxed_in": "r²SCAN+U (U = 2.4 eV on Ni)", "starting_structure": "a calculated one from the Open Quantum Materials Database", "slab": {"atoms": 72, "thickness_A": 19.9, "surface_cell": {"a": 4.61, "b": 7.15, "gamma": 90.0}}}, "values": {"mean_surface_energy_J_per_m2": null, "ionisation_energy_eV": null, "electron_affinity_eV": null}, "ground_state": {"method": "r²SCAN+U", "program": "dft", "energy_above_hull_meV_per_atom": 0, "magnetic_order": "antiferromagnetic"}, "notes_on_the_results": {"notes": ["As cut, the slab has an electric field inside, from a polar cut or from charge that passes between its sides, and it wasn't relaxed. Another termination of this face needn't have one. Such a field tilts a slab's levels, and makes its energy depend on its thickness. So its figures are unreliable, and none is given as a value.", "The cut breaks 12.1 La–O (2.51 to 2.66 Å), 6.1 B–O (1.48 to 1.52 Å) and 6.1 Ni–O (1.98 to 2.09 Å) bonds per nm², for the two new faces together."], "on_the_method": {"known_error": "None applies, since it gives no value."}}, "run_times": {"this_property": ["The learned potential PET-OMat, first guess at the structure, which DFT may not use (24 atoms): 12 s on 4 vCPUs (AMD EPYC).", "The learned potential PET-OMat, screening and relaxations of candidate slabs, 4 runs: from 3.2 min (at most 96 atoms, 1 face) to 7.8 min (at most 96 atoms, 11 faces) on 16 vCPUs (AMD EPYC), summing to 20 min.", "r²SCAN+U relaxation in a fixed cell, 6 runs (spin-polarised, cell with vacuum): from 96 s (96 atoms, 6 k-points, 6 steps) to 4.0 min (144 atoms, 6 k-points, 6 steps) on 16 vCPUs (AMD EPYC), summing to 15 min.", "r²SCAN+U single point, 16 runs (spin-polarised): from 10 s (24 atoms, 60 k-points) to 8.4 min (72 atoms, 96 k-points, cell with vacuum) on 16 vCPUs (AMD EPYC), summing to 25 min.", "r²SCAN+U single point with band energies, 3 runs (spin-polarised, cell with vacuum): from 2.3 min (120 atoms, 9 k-points, bands at 20 k-points) to 6.5 min (144 atoms, 9 k-points, bands at 17 k-points) on 16 vCPUs (AMD EPYC), summing to 13 min.", "r²SCAN+U single point with band energies, 2 runs (24 atoms, bands at 1 k-point, spin-polarised): 22 s (36 k-points) and 23 s (45 k-points) on 4 vCPUs (AMD EPYC).", "HSE06 single point with band energies (24 atoms, 36 k-points, bands at 4 k-points, spin-polarised): 42 s on 16 vCPUs (AMD EPYC).", "HSE06 single point, 3 runs (4 k-points, spin-polarised, cell with vacuum): from 2.9 min (72 atoms) to 6.4 min (96 atoms) on 16 vCPUs (AMD EPYC), summing to 13 min.", "Together these used 23 vCPU-hours.", "These runs were for 4 cuts of its faces together."]}}